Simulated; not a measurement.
{"formula": "AuSe", "space_group": "C2/m", "property": "relaxed structure and ground state", "method": {"name": "LAK", "program": "VASP 6.6.1", "in_general": "The crystal is relaxed with density functional theory in VASP, a plane-wave PAW code, using LAK, a meta-GGA functional, with spin. DFT starts from a learned potential's guess (PET-MAD or PET-OMat) where that lies near the starting structure, and from the starting structure too where the guess goes far. A few collinear magnetic orders are tried wherever a moment survives, and the relaxation keeps the starting symmetry unless such an order lowers it. All this is at 0 K, for perfectly ordered crystals, without zero-point energy, spin–orbit coupling, a Hubbard U or long-range dispersion forces. VASP gives the energies, forces and stresses, and our own optimiser moves the atoms and the cell, with the stress corrected for the finite cutoff.", "caveats": ["Another known form has the same space group, so a measurement may be of that."]}, "values": {"volume_Å3_per_atom": 27.34, "density_g_per_cm3": 8.38, "formation_energy_eV_per_atom": -0.212, "band_gap_eV": 0.48, "least_direct_gap_eV": 1.4, "magnetic_order": "none"}, "structure": {"cell": {"a": 9.054, "b": 3.748, "c": 6.61, "beta": 102.88}, "sites": [["Au", "2a", 0, 0, 0], ["Au", "2d", 0, 0.5, 0.5], ["Se", "4i", 0.1375, 0, 0.7209]], "relaxed_in": "LAK", "starting_structure": "a measured one from the Crystallography Open Database", "before_relaxation": {"space_group": "C2/m", "cell": {"a": 8.355, "b": 3.663, "c": 6.262, "beta": 106.03}, "sites": [["Au", "2a", 0, 0, 0], ["Au", "2d", 0, 0.5, 0.5], ["Se", "4i", 0.162, 0, 0.732]]}}, "measured": ["Measured at an unlisted temperature: a = 8.355 Å, b = 3.663 Å, c = 6.262 Å and β = 106.03° (Rabenau and Schulz, Journal of the Less Common Metals, 1976; COD 1510294). The relaxed volume is 18.7% larger. In the measured cell, the relaxed fractional coordinates put every atom within 0.20 Å of its measured place."], "notes_on_the_results": {"notes": ["Relaxed AuSe: space group C2/m, 4 atoms in the primitive cell, 27.34 Å³ per atom, 8.38 g/cm³", "Neighbours: Au1 has 2 Se at 2.45 Å (180° apart). Au2 has 4 Se at 2.53 Å [AuSe₄ square, angles 84 to 96°]. Se has 3 Au (1 at 2.45 and 2 at 2.53 Å). The shortest Au–Au distance is 3.75 Å.", "The strongest bonds, judged by their lengths, form layers, and the shortest contact between those is Au–Se at 3.87 Å.", "Formation energy: −0.212 eV per atom, from fcc Au (space group Fm-3m) and trigonal Se (space group P3_121).", "Magnetism: no moments survive from a start with parallel spins.", "Band gap (LAK): 0.48 eV, indirect, from the zone-boundary point k = (1, 0, −0.5) to a point near k = (1, 0.3, 0). The least direct gap is 1.40 eV, at a point near k = (0.72, 0.23, 0.26). Here k is in the reciprocal axes of the conventional cell."]}, "run_times": {"this_calculation": ["VASP, LAK single point, 2 runs (4 atoms): 44 s (50 k-points, spin-polarised, light settings) and 72 s (240 k-points) on 4 vCPUs (AMD EPYC).", "The learned potential PET-OMat, finite-difference Hessian to precondition DFT's relaxation, 3 runs (4 atoms): 8 to 9 s each on 4 vCPUs (AMD EPYC), summing to 26 s.", "VASP, LAK relaxation, 2 runs (4 atoms): 2.3 min (100 k-points, 3 steps) and 4.8 min (98 k-points, 6 steps) on 4 vCPUs (AMD EPYC).", "VASP, LAK relaxation (4 atoms, 192 k-points, 3 steps): 2.1 min on 16 vCPUs (Intel Xeon).", "VASP, LAK single point with band energies (4 atoms, 192 k-points, bands at 467 k-points): 3.4 min on 16 vCPUs (AMD EPYC).", "Together these used 2.1 vCPU-hours."]}}